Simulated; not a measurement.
{"title": "La dissolved in HfC", "series": ["Guests in HfC, on the Hf site", "La in conducting carbides, on a metal's site"], "method": "Plane-wave PAW DFT in our DFT code, in a neutral periodic cell of the ideal crystal, of fixed size, at 0 K, with no zero-point energy or spin–orbit coupling. The learned potential PET-OMat-S 1.0 proposed starting structures, and gives none of the values. r²SCAN relaxed them with quicker settings: a 2×2×2 k-mesh, a smearing of 0.2 eV, coarser grids, larger cores for a host's late metals, and plane waves that fade out around 390 eV. r²SCAN's energies are single points at those structures, on a 5×5×5 mesh (interpolated from a coarser one) with that cutoff at 390 eV and a search for lower electronic and magnetic states, and are extrapolated from a smearing of 0.1 eV to none. PBEsol, RPBE and optB86b-vdW gave single points on the coarse mesh, with spin only where r²SCAN has moments and with those structures stretched to each one's own lattice, and take r²SCAN's correction for the mesh.", "definitions": "A solution energy is that of putting one guest atom in the crystal, and is positive where that costs energy. The guest comes from double hexagonal close-packed La. A removed host atom goes to a reservoir at either of two limits. Each is where the host meets that pure element (hexagonal close-packed Hf; diamond) or, if that comes first, where the other element's vacancies cost nothing. Each method has its own limits, which are named as in r²SCAN. These are outer bounds, which ignore antisites, the host's other compounds and any that the guest would form. A relaxation volume is by how much the defect would swell a free crystal, from the cell's pressure. The strain energy is roughly what that swelling would take off the solution energy, and hasn't been taken off. A route's highest saddle includes the making of any vacancy, and so is its activation energy in equilibrium, along its easiest direction. Routes and sites that aren't listed aren't compared, and may be lower.", "known_errors": "These solution energies haven't been checked against measurements. In compounds, activation energies were on average 51% off the measured ones, and 9 of 10 were too high. That misses our mark for the values. In tests, a final mesh 1.6 times as dense moved 9 solution energies by 0.03 eV on average (0.9% of their size, and 0.06 eV at most). Cells of twice the size moved 15 solution energies by 0.05 eV on average (1.4% of their size, and 0.19 eV at most). VASP in our DFT code's place moved 9 solution energies by 0.01 eV on average (0.3% of their size, and 0.03 eV at most).", "doubts": ["Some of these results are doubtful; see the notes after them."], "host": {"name": "HfC", "structure": "rock salt", "space_group": "Fm-3m (225)", "r²SCAN lattice constants, Å": [4.641, 4.641, 4.641], "r²SCAN bulk modulus, GPa": 245, "supercell": "128 sites, at least 13.13 Å from their images", "formation energy, eV per atom": {"r²SCAN": -1.14, "PBEsol": -1.0, "RPBE": -0.97, "optB86b-vdW": -1.05}, "r²SCAN mean Bader charges, e": {"Hf": 2.07, "C": -2.07}, "r²SCAN chemical potentials, in eV from the pure elements'": {"Hf-rich (where C vacancies cost nothing)": {"Hf": -0.84, "C": -1.44}, "C-rich": {"Hf": -2.28, "C": 0.0}}}, "sites": {"on the Hf site": {"solution energy, eV": {"against pure Hf": {"r²SCAN": 5.25, "PBEsol": 5.08, "RPBE": 4.76, "optB86b-vdW": 4.93}, "Hf-rich (where C vacancies cost nothing)": {"r²SCAN": 4.42, "PBEsol": 4.29, "RPBE": 3.93, "optB86b-vdW": 4.25}, "C-rich": {"r²SCAN": 2.97, "PBEsol": 3.07, "RPBE": 2.81, "optB86b-vdW": 2.83}}, "agreement": "r²SCAN, PBEsol, RPBE and optB86b-vdW put its value against pure Hf from 4.76 to 5.25 eV, a spread of 9% of r²SCAN's value.", "in r²SCAN": {"guest's nearest atoms' distances, Å": {"C": [2.46, 2.46, 2.46, 2.46, 2.46, 2.46]}, "guest's Bader charge, e": 1.5, "guest's Bader volume, Å³": 16.1, "guest's moment, μB": 0.0, "relaxation volume, Å³": 13.2, "those distances in the perfect crystal, Å": {"C": [2.32, 2.32, 2.32, 2.32, 2.32, 2.32]}, "guest's distance from the site, Å": 0.0, "largest move of a host atom, Å": 0.14, "strain energy of the fixed cell, eV": 0.08, "atoms around the guest (x y z from it, Å)": "C 0.00 0.00 2.46; C -2.46 0.00 0.00; C 0.00 -2.46 0.00; C 0.00 0.00 -2.46; C 2.46 0.00 0.00; C 0.00 2.46 0.00; Hf 0.00 -2.35 2.35; Hf -2.35 0.00 2.35; Hf -2.35 2.35 0.00; Hf 2.35 -2.35 0.00; Hf 0.00 2.35 -2.35; Hf 2.35 0.00 -2.35; Hf 0.00 -2.35 -2.35; Hf -2.35 -2.35 0.00; Hf -2.35 0.00 -2.35; Hf 0.00 2.35 2.35; Hf 2.35 0.00 2.35; Hf 2.35 2.35 0.00"}}}, "compared": {"Hf-rich (where C vacancies cost nothing)": {"each route's highest saddle over the guest on its lowest site, eV": {"by Hf vacancies": {"r²SCAN": 10.8, "PBEsol": 10.36, "RPBE": 9.74, "optB86b-vdW": 10.73}}}, "C-rich": {"each route's highest saddle over the guest on its lowest site, eV": {"by Hf vacancies": {"r²SCAN": 9.36, "PBEsol": 9.14, "RPBE": 8.62, "optB86b-vdW": 9.31}}}}, "notes_on_the_results": {"doubts": ["The route by Hf vacancies has doubts, which its own record lists."]}, "run_times": ["r²SCAN relaxation of the perfect supercell, in our DFT code (128 atoms): 133 s on 16 vCPUs (AMD EPYC).", "r²SCAN single points at the full cutoff, on the fine mesh with a search for lower electronic states, and on the coarse mesh, in our DFT code (128 atoms): 695 s on 32 vCPUs (AMD EPYC).", "single points in PBEsol, RPBE, optB86b-vdW, in our DFT code (128 atoms): 339 s on 8 vCPUs (AMD EPYC).", "relaxations of a reference crystal or molecule in each functional, in our DFT code, 8 runs (2 to 8 atoms): 4 to 21 s each on 8 vCPUs (AMD EPYC).", "a search for single sites' forms with the learned potential PET-OMat-S 1.0, which only proposes structures (128 atoms): 59 s on 4 vCPUs (Intel Xeon).", "r²SCAN relaxations of one site, in our DFT code (128 atoms): 158 s on 8 vCPUs (AMD EPYC 9755).", "r²SCAN single points at the full cutoff, on the fine mesh with a search for lower electronic states, and on the coarse mesh, in our DFT code (128 atoms): 42 s on one H100.", "single points in PBEsol, RPBE, optB86b-vdW, in our DFT code (128 atoms): 12 s on one H100."]}